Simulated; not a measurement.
{"formula": "VCoPd", "space_group": "C2/m", "property": "relaxed structure and formation energy", "method": {"name": "r²SCAN", "program": "dft", "known_error": "On magnetic metals in our tests, it missed measured formation enthalpies by 0.08 eV per atom and volumes by 2% on average. Its competing phases and elements may have used any of our builds. Put on one zero, their energies agreed within 0.13 meV per atom in nine of ten, but about one magnetic run in fifty ended in another state."}, "notes": ["A learned potential took the relaxation's first steps, and DFT finished it. No distortion of lower symmetry was looked for, except any that an order of spins or orbitals brings, so the crystal may be unstable against one.", "The hull is built from a list of measured and predicted phases of these elements, in the same method. Most of those were relaxed by a learned potential and then loosely by DFT, which in a few left the potential's cell as it was.", "In our tests the cohesive energies of 22 transition metals missed by 0.4 eV per atom on average, and a compound carries its elements' errors in proportion.", "The states at the Fermi level are averaged over about 0.1 eV.", "Our list of phases has no other structure of this formula, so none was compared.", "r²SCAN puts the magnetic metals Cr, Fe and Co too low in energy beside many of their compounds, so one that has been made can seem unstable, most of all where that element is among its competing phases. In our tests, the formation energies of CoSb, Co₂P, Zr₂Co, HfCo₂, FeGe, FeSi and Cr₃Si lay about 0.1 to 0.2 eV per atom above measured ones, but those of Pt's alloys with Cr or Fe (CrPt₃, FePt, FePt₃ and Fe₃Pt) lay about as far below.", "r²SCAN can give a metal moments that are too large, or that the real one lacks, and can choose the wrong order."], "structure": {"cell": {"a": 8.938, "b": 2.851, "c": 6.475, "beta": 110.31}, "sites": [["V", "4i", 0.0208, 0, 0.2396], ["Co", "4i", 0.3471, 0, 0.9603], ["Pd", "4i", 0.3337, 0, 0.3895]], "relaxed_in": "r²SCAN", "before_relaxation": {"source": "a calculated one from the Alexandria database", "space_group": "C2/m", "cell": {"a": 9.025, "b": 2.823, "c": 6.563, "beta": 110.32}, "sites": [["V", "4i", 0.0231, 0, 0.239], ["Co", "4i", 0.3553, 0, 0.9656], ["Pd", "4i", 0.3343, 0, 0.3883]]}}, "values": {"formation_energy_eV_per_atom": -0.163, "energy_above_hull_meV_per_atom": 45, "cohesive_energy_eV_per_atom": 4.66, "band_gap_eV": 0.0, "states_at_fermi_level_per_eV_per_atom": 0.53, "unenhanced_sommerfeld_coefficient_mJ_per_K2_per_mol_of_atoms": 1.25, "density_g_per_cm3": 9.28, "volume_Å3_per_atom": 12.89, "magnetic_order": "antiferromagnetic", "kind_of_order_is_decided_in_this_method": true, "net_moment_μB_per_formula_unit": 0.0, "dimensions_of_bonding": 3, "is_polar": false, "nearest_neighbours_Å": {"V–Co": 2.4, "V–Pd": 2.62}, "neighbours": {"V": "5 Co (2 at 2.40, 2 at 2.48 and 1 at 3.09 Å), 5 Pd (1 at 2.62, 2 at 2.63 and 2 at 2.71 Å) and 3 V (2 at 2.85 and 1 at 2.99 Å)", "Co": "5 V (2 at 2.40, 2 at 2.48 and 1 at 3.09 Å), 5 Co (2 at 2.43, 1 at 2.60 and 2 at 2.85 Å) and 3 Pd (2 at 2.69 and 1 at 2.82 Å)", "Pd": "5 V (1 at 2.62, 2 at 2.63 and 2 at 2.71 Å), 3 Co (2 at 2.69 and 1 at 2.82 Å) and 5 Pd (2 at 2.79, 1 at 2.82 and 2 at 2.85 Å)"}, "lowest_mixture_of_other_formulas": [{"formula": "VPd2", "space_group": "Immm", "share_of_atoms": 0.5, "formation_energy_eV_per_atom": -0.314, "structure_is_from": "the Materials Project"}, {"formula": "VCo", "space_group": "Pm-3m", "share_of_atoms": 0.333, "formation_energy_eV_per_atom": -0.155, "structure_is_from": "the Materials Project"}, {"formula": "Co", "share_of_atoms": 0.167}], "energy_above_that_mixture_meV_per_atom": 45}, "notes_on_the_results": {"notes": ["The formation energy is relative to bcc V, ferromagnetic fcc Co (lower in r²SCAN than its usual form) and fcc Pd (ferromagnetic in r²SCAN, unlike the real metal; the moments lower that metal by about 10 meV per Pd atom)."]}, "run_times": {"relaxation_and_ground_state": ["The learned potential PET-OMat, first guess at the structure, which DFT may not use (6 atoms): 9 s on 4 vCPUs (AMD EPYC).", "r²SCAN single point, 3 runs (6 atoms): from 8 s (120 k-points, spin-polarised) to 27 s (576 k-points, spin-polarised, light settings) on 4 vCPUs (Intel Xeon), summing to 54 s.", "r²SCAN single point, 18 runs (spin-polarised): from 7 s (6 atoms, 675 k-points, light settings) to 70 s (12 atoms, 288 k-points, light settings) on 16 vCPUs (Intel Xeon), summing to 8.4 min.", "r²SCAN relaxation, 5 runs: from 19 s (6 atoms, 588 k-points, spin-polarised, 7 steps) to 56 s (12 atoms, 240 k-points, spin-polarised, 7 steps) on 16 vCPUs (Intel Xeon), summing to 2.5 min.", "r²SCAN single point with band energies (12 atoms, 600 k-points, bands at 382 k-points, spin-polarised): 2.8 min on 16 vCPUs (Intel Xeon).", "Together these used 3.7 vCPU-hours."]}}